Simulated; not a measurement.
{"formula": "ScFeGe3", "space_group": "Pbcm", "property": "magnetic ground state among collinear orders", "method": {"name": "r²SCAN", "program": "dft", "known_error": "On metals of V to Ni other than oxides and halides in our tests, it told rightly whether a magnet has a net moment or is an antiferromagnet in 82 of 96, made strong magnets' net moments 14% too large on average, and gave moments to 13 of 22 that have no magnetic order. Its competing phases and elements may have used any of our builds. Put on one zero, their energies agreed within 0.13 meV per atom in nine of ten, but about one magnetic run in fifty ended in another state."}, "notes": ["The moments are spins alone, and a site's is that within a sphere whose radius is about 0.4 of its atom's shortest bond.", "A label such as Ge2 counts that element's sites, in the structure's order.", "r²SCAN puts the magnetic metals Cr, Fe and Co too low in energy beside many of their compounds, so one that has been made can seem unstable, most of all where that element is among its competing phases.", "Plain r²SCAN's moments in the antiferromagnetic metals that we tested were about right where the measured ones are large, but 1 to 2 μB too high where those are about 2 μB or less. Plain r²SCAN also gives moments, small or large, to many metals that have no magnetic order."], "caution": "Some of these results are doubtful; see the notes after them.", "structure": {"cell": {"a": 11.65, "b": 5.398, "c": 5.338}, "sites": [["Sc", "4d", 0.1893, 0.0067, 0.25], ["Fe", "4c", 0.4037, 0.25, 0], ["Ge", "4c", 0.9998, 0.25, 0], ["Ge", "4d", 0.2727, 0.5106, 0.25], ["Ge", "4d", 0.4254, 0.8659, 0.25]], "relaxed_in": "r²SCAN", "starting_structure": "a calculated one from the Alexandria database"}, "values": {"magnetic_order": "antiferromagnetic", "kind_of_order_is_decided_in_this_method": true, "net_moment_μB_per_formula_unit": 0.0, "site_moments_μB": {"Fe": [2.36, -2.36], "Ge2": [0.05, -0.05], "Ge3": [0.08, -0.08, 0.0]}, "list_of_orders": [{"order": "the ground state's order (spins opposed in none of the Fe–Fe pairs at 2.68 Å, half at 3.49 Å and half at 9.77 Å)", "energy_meV_per_magnetic_atom": -10.9}, {"order": "spins opposed in none of the Fe–Fe pairs at 2.68 Å, none at 3.49 Å and all at 9.77 Å", "energy_meV_per_magnetic_atom": -1.9}, {"order": "parallel spins", "energy_meV_per_magnetic_atom": 0}, {"order": "spins opposed in half of the Fe–Fe pairs at 2.68 Å, none at 3.49 Å and all at 9.77 Å", "energy_meV_per_magnetic_atom": 57}, {"order": "spins opposed in all of the Fe–Fe pairs at 2.68 Å, none at 3.49 Å and all at 9.77 Å", "energy_meV_per_magnetic_atom": 64}]}, "ground_state": {"method": "r²SCAN", "program": "dft", "energy_above_hull_meV_per_atom": 121}, "notes_on_the_results": {"notes": ["By their coarse meshes of k-points, the list's energies can be several meV off.", "Spins are parallel out to 2.67 Å, and opposed in half of the Fe–Fe pairs at 3.51 Å and in half at 4.41 Å. The spins form alternating (210) layers, 4.0 Å apart.", "This is the lowest state found from 22 collinear starts. The list's distances and energies, per Fe, are from rougher runs with fewer k-points, on the structure relaxed from parallel spins. With the two compared states relaxed and with the full k-points, this state lies 19.3 meV per Fe below parallel spins. The list leaves out further states, from +60 up.", "By our own fit to the orders' energies, the couplings compete. So a non-collinear order, which this search leaves out, may be lower.", "In its magnetic order, a distortion strains the crystal by up to 0.3% and shifts atoms by up to 0.05 Å, which is averaged out in the structure that is given."]}}